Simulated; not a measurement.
{"formula": "Si", "space_group": "P2_1/m", "property": "Bader charges", "method": {"name": "r²SCAN, with Bader's analysis of the density", "program": "our DFT code", "known_error": "In our tests on over 100 crystals, our DFT code's and VASP's mean charges of an element differed by 0.01 e in the median, and by about 0.3 e at most, in perchlorates, where our DFT code's match a calculation with all the electrons."}, "notes": ["Sites are numbered by element in the order of the structure's list, and are given only where an element's atoms differ by 0.05 e or more.", "A Bader charge is not an oxidation state: in a salt it's usually smaller, and in an alloy it also counts how the atoms share the space.", "Our own script averages the atoms' charges, and gives any maximum of the density on a bond between two like atoms of a non-metal or metalloid to those atoms."], "caution": "The crystal's structure or ground state is in some doubt; see the notes after the results.", "structure": {"cell": {"a": 6.138, "b": 3.848, "c": 9.097, "beta": 105.01}, "sites": [["Si", "2e", 0.0427, 0.25, 0.309], ["Si", "2e", 0.0881, 0.25, 0.0604], ["Si", "2e", 0.1937, 0.25, 0.7027], ["Si", "2e", 0.3864, 0.25, 0.5052], ["Si", "2e", 0.3966, 0.25, 0.9642]], "relaxed_in": "r²SCAN", "starting_structure": "a calculated one from the Open Quantum Materials Database"}, "values": {"mean_charges_e": {"Si": 0.0}, "charges_of_unlike_sites_e": {"Si1": 0.0, "Si2": -0.08, "Si3": 0.0, "Si4": 0.04, "Si5": 0.04}, "mean_basin_volumes_Å3": {"Si": 20.8}}, "ground_state": {"method": "r²SCAN", "program": "our DFT code", "energy_above_hull_meV_per_atom": 94, "magnetic_order": "none"}, "notes_on_the_results": {"notes": ["The remaining notes are on the crystal's structure and ground state.", "The crystal lies 94 meV per atom above another structure of this formula, a measured one (COD 4104917) in space group Fd-3m.", "In r²SCAN, a gap as narrow as this crystal's is often half the real one, or less."]}, "run_times": {"this_property": ["Our DFT code, r²SCAN single point with Bader charges (10 atoms, 196 k-points): 14 s on 4 vCPUs (AMD EPYC)."]}}